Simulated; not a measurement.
{"formula": "SiTeSe", "space_group": "C2/m", "property": "Bader charges", "method": {"name": "r²SCAN+rVV10, with Bader's analysis of the density", "program": "our DFT code", "known_error": "In our tests on over 100 crystals, our DFT code's and VASP's mean charges of an element differed by 0.01 e in the median, and by about 0.3 e at most, in perchlorates, where our DFT code's match a calculation with all the electrons."}, "notes": ["A Bader charge is not an oxidation state: in a salt it's usually smaller, and in an alloy it also counts how the atoms share the space.", "Our own script averages the atoms' charges, and gives any maximum of the density on a bond between two like atoms of a non-metal or metalloid to those atoms.", "Electrons between the atoms, as in an electride, count as an atom's unless the density has a maximum there.", "The values leave out spin–orbit coupling."], "values": {"mean_charges_e": {"Si": 1.35, "Te": -0.21, "Se": -1.14}, "mean_basin_volumes_Å3": {"Si": 12.5, "Te": 41.6, "Se": 34.3}}, "structure": {"cell": {"a": 15.074, "b": 3.353, "c": 7.93, "beta": 118.08}, "sites": [["Si", "4i", 0.0335, 0, 0.1666], ["Te", "4i", 0.1045, 0, 0.742], ["Se", "4i", 0.3527, 0, 0.7021]], "relaxed_in": "r²SCAN+rVV10", "starting_structure": "a calculated one from the Alexandria database"}, "ground_state": {"method": "r²SCAN+rVV10", "program": "our DFT code", "energy_above_hull_meV_per_atom": 111, "magnetic_order": "none"}, "run_times": {"this_property": ["Our DFT code, r²SCAN+rVV10 single point with Bader charges (6 atoms, 512 k-points): 11 s on 16 vCPUs (AMD EPYC)."]}}